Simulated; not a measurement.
{"material": "amorphous In₆₃Ga₂₉Sn₈ oxide", "family": "amorphous oxide semiconductors", "design": {"base": "In", "second": "Ga", "second_percent": 29, "third": "Sn", "third_percent": 8, "fourth": null, "fourth_percent": 0}, "nominal_atomic_percent": {"Ga": 11.42, "In": 24.8, "O": 60.63, "Sn": 3.15}, "method": "One cell of this glass, which learned potentials quenched from the melt and DFT then relaxed. One cell's values scatter about the glass's. Springs kept the hot anions from pairing. So fast a quench leaves more disorder than a real glass has, and the composition may really crystallise or unmix. VASP then calculated the cells in r²SCAN+rVV10 at one k-point, without spin. A learned potential proposes how the ions follow a strain or a field, and directions in which it slides are pinned. That can leave one cell's modulus a fifth too high. The moduli are Voigt's averages, an upper bound. Neighbours are counted within 1.32 times the cation's usual distance to its three nearest anions, and their means are over the cations. The mean bond length averages each kind of bond's median. The formation energy is from the elements' crystals and molecules, with no correction. The electrons' responses are plain r²SCAN's. The spectrum is of independent electrons on a finer mesh, with the empty bands raised by HSE06's shift. Tauc's line is fitted where α is 30,000 to 200,000 per cm, and no gap is given where it ends well below the cells' lowest transitions. The index is at 633 nm, from ε∞ in a finite field, with that spectrum's dispersion.", "check_against_measurements": {"summary": "Against measurements on dense films and bulk glasses of oxides and oxynitrides, this method's mean error, and its root-mean-square error in a change, were: density 1% low and 5% (45 cases); Young's modulus 18% low and 21% (29 cases); index 1% high and 3% (34 cases); dielectric constant κ 3% low and 37% (76 cases); Tauc gap 13% low and 23% (31 cases, and 1 with no value). Over amorphous materials of all sorts, they were 1% high and 2% for 50 bond lengths, and 1% high and 13% for 53 coordination numbers. No formation energy or thermal conductivity was compared.", "properties": {"density": {"bar": "met", "least_change_taken_as_resolved": "12%"}, "Young's modulus": {"bar": "missed, with an error in a change of 21% (23% among films), against a bar of 11% and 64% for predicting no change", "least_change_taken_as_resolved": "26%"}, "refractive index": {"bar": "missed, with an error in a change of 4.1% among films, against a bar of 3.5% and 19% for predicting no change", "least_change_taken_as_resolved": "7%"}, "dielectric constant κ": {"bar": "missed, with an error in a change of 37% (45% among films), against a bar of 15% and 90% for predicting no change", "least_change_taken_as_resolved": "57%"}, "mean bond length": {"bar": "missed, with an error in a change of 2.7% among films, against a bar of 2% and 22% for predicting no change", "least_change_taken_as_resolved": "4%"}, "mean coordination number": {"bar": "missed, with an error in a change of 13% (15% among films), against a bar of 10% and 69% for predicting no change", "least_change_taken_as_resolved": "17%"}}}, "atoms_in_the_cell": {"Ga": 11, "In": 25, "O": 62, "Sn": 4}, "density_g_per_cm3": 6.396, "youngs_modulus_gpa": 106.341, "mean_coordination": 5.45, "mean_bond_length_angstrom": 2.088, "formation_energy_ev_per_atom": -1.844, "bulk_modulus_gpa": 99.869, "shear_modulus_gpa": 40.204, "failures": [], "structure_from_the_learned_potential": {"cubic_cell_side_angstrom": 11.005, "positions_angstrom": {"Ga": [[6.841, 5.962, 8.141], [0.551, 8.703, 1.33], [8.98, 2.502, 5.322], [2.589, 4.4, 6.626], [10.307, 2.322, 0.626], [6.382, 4.872, 2.0], [9.727, 7.864, 3.616], [8.913, 8.05, 6.74], [3.127, 10.208, 7.618], [8.267, 0.272, 7.66], [10.786, 5.186, 5.858]], "In": [[1.928, 9.146, 4.822], [6.086, 9.356, 7.643], [4.499, 7.07, 5.57], [9.279, 8.177, 9.713], [0.339, 10.662, 9.424], [5.05, 1.721, 7.726], [3.751, 3.364, 1.579], [8.093, 0.227, 10.664], [7.089, 9.649, 4.336], [0.869, 1.545, 6.344], [1.351, 7.555, 7.778], [4.248, 0.73, 4.606], [9.314, 5.551, 1.321], [9.496, 3.403, 8.376], [10.04, 0.332, 3.099], [7.06, 1.767, 2.515], [4.66, 0.309, 10.476], [6.671, 8.011, 1.037], [5.515, 4.029, 4.879], [0.804, 5.322, 10.419], [1.49, 6.365, 3.122], [4.227, 4.777, 9.616], [7.049, 3.351, 10.519], [2.107, 0.555, 1.688], [3.311, 8.237, 10.286]], "O": [[5.473, 3.018, 9.24], [9.285, 6.084, 6.379], [8.393, 1.264, 4.073], [1.273, 5.702, 6.792], [7.661, 7.719, 8.167], [3.268, 10.14, 3.555], [10.3, 3.495, 6.403], [5.189, 6.356, 8.82], [5.477, 3.232, 2.881], [7.748, 3.831, 4.872], [2.042, 3.026, 5.539], [4.614, 10.864, 6.661], [8.939, 2.312, 10.133], [6.11, 5.736, 3.659], [6.628, 0.283, 8.621], [3.333, 1.726, 0.356], [0.752, 1.243, 10.82], [0.731, 10.141, 2.501], [6.378, 5.776, 6.328], [10.791, 9.237, 10.812], [7.755, 9.159, 10.803], [6.364, 1.147, 0.435], [2.204, 6.644, 9.49], [10.828, 1.689, 4.626], [10.723, 4.136, 0.878], [8.961, 6.141, 3.307], [1.91, 10.76, 6.162], [10.01, 6.391, 10.437], [0.364, 7.806, 4.593], [4.945, 2.327, 5.789], [3.19, 7.471, 3.857], [2.177, 7.809, 1.386], [3.843, 5.152, 5.563], [10.401, 8.302, 7.824], [9.286, 10.576, 9.029], [2.944, 8.314, 6.602], [10.736, 7.234, 2.061], [2.553, 4.097, 10.745], [4.678, 7.581, 0.704], [8.289, 7.891, 4.992], [7.864, 4.651, 8.943], [2.386, 4.511, 2.647], [7.779, 3.638, 1.521], [2.919, 1.846, 3.212], [8.511, 1.922, 7.061], [0.431, 1.958, 2.199], [3.322, 0.902, 8.83], [5.896, 8.657, 2.817], [4.576, 9.498, 9.11], [3.458, 10.046, 0.742], [5.255, 4.442, 0.525], [0.417, 3.793, 9.096], [1.921, 9.408, 8.864], [3.11, 3.554, 8.148], [8.03, 9.896, 6.501], [0.639, 1.358, 8.29], [9.074, 1.018, 1.35], [7.367, 6.133, 0.932], [0.286, 4.852, 4.117], [5.982, 0.278, 3.58], [5.767, 8.61, 5.734], [8.954, 9.504, 3.144]], "Sn": [[7.816, 5.857, 4.89], [1.264, 3.106, 3.64], [3.925, 8.651, 2.3], [1.972, 2.433, 9.552]]}}, "structure_relaxed_by_dft": {"cubic_cell_side_angstrom": 10.984, "positions_angstrom": {"Ga": [[6.813, 5.97, 8.136], [0.562, 8.666, 1.318], [8.954, 2.494, 5.303], [2.579, 4.387, 6.603], [10.286, 2.311, 0.613], [6.362, 4.883, 1.996], [9.703, 7.845, 3.603], [8.911, 8.042, 6.72], [3.133, 10.183, 7.601], [8.268, 0.286, 7.642], [10.759, 5.187, 5.835]], "In": [[1.914, 9.126, 4.806], [6.088, 9.335, 7.645], [4.495, 7.068, 5.56], [9.252, 8.153, 9.698], [0.347, 10.622, 9.4], [5.064, 1.719, 7.712], [3.751, 3.346, 1.566], [8.063, 0.242, 10.625], [7.079, 9.669, 4.35], [0.857, 1.539, 6.329], [1.361, 7.534, 7.773], [4.21, 0.727, 4.615], [9.295, 5.529, 1.326], [9.472, 3.418, 8.354], [10.012, 0.318, 3.08], [7.037, 1.773, 2.511], [4.647, 0.295, 10.463], [6.695, 8.031, 1.085], [5.491, 4.023, 4.868], [0.812, 5.307, 10.414], [1.497, 6.339, 3.106], [4.195, 4.782, 9.591], [7.029, 3.357, 10.5], [2.109, 0.53, 1.693], [3.357, 8.184, 10.254]], "O": [[5.474, 3.05, 9.193], [9.251, 6.068, 6.383], [8.359, 1.236, 4.065], [1.265, 5.694, 6.784], [7.646, 7.723, 8.155], [3.25, 10.122, 3.533], [10.282, 3.485, 6.388], [5.14, 6.382, 8.789], [5.461, 3.241, 2.872], [7.72, 3.824, 4.843], [2.031, 3.01, 5.513], [4.636, 10.846, 6.653], [8.917, 2.313, 10.101], [6.083, 5.754, 3.658], [6.633, 0.286, 8.628], [3.327, 1.703, 0.358], [0.751, 1.225, 10.797], [0.726, 10.095, 2.511], [6.355, 5.763, 6.324], [10.763, 9.209, 10.79], [7.735, 9.156, 10.775], [6.338, 1.166, 0.44], [2.23, 6.597, 9.469], [10.787, 1.662, 4.616], [10.716, 4.122, 0.895], [8.953, 6.101, 3.315], [1.946, 10.762, 6.127], [9.997, 6.37, 10.415], [0.348, 7.782, 4.603], [4.911, 2.335, 5.784], [3.181, 7.455, 3.853], [2.186, 7.754, 1.377], [3.827, 5.153, 5.54], [10.397, 8.296, 7.815], [9.278, 10.556, 9.01], [2.942, 8.306, 6.585], [10.721, 7.194, 2.052], [2.544, 4.068, 10.735], [4.708, 7.56, 0.72], [8.265, 7.881, 4.973], [7.848, 4.667, 8.94], [2.397, 4.5, 2.639], [7.773, 3.642, 1.523], [2.914, 1.837, 3.203], [8.443, 1.955, 7.05], [0.427, 1.932, 2.195], [3.32, 0.9, 8.806], [5.882, 8.666, 2.845], [4.583, 9.476, 9.102], [3.449, 10.003, 0.736], [5.244, 4.453, 0.509], [0.409, 3.776, 9.095], [1.932, 9.369, 8.857], [3.095, 3.544, 8.131], [8.054, 9.893, 6.466], [0.622, 1.344, 8.271], [9.043, 1.009, 1.341], [7.363, 6.148, 0.937], [0.288, 4.837, 4.095], [5.952, 0.305, 3.594], [5.771, 8.598, 5.741], [8.917, 9.477, 3.104]], "Sn": [[7.788, 5.853, 4.885], [1.263, 3.092, 3.616], [3.923, 8.626, 2.3], [1.966, 2.415, 9.53]]}}, "run_times": ["melt and quench on the learned potential PET-MAD-S 1.6, 6 runs (99 to 102 atoms): 10,693 to 14,836 s each on 4 vCPUs (AMD EPYC).", "r²SCAN+rVV10 relaxation in VASP, 6 runs (99 to 102 atoms): 2,485 to 16,372 s each on 16 vCPUs (AMD EPYC, Intel Xeon).", "r²SCAN response to a field in VASP, 4 runs (99 atoms): 1,826 to 3,543 s each on 16 vCPUs (AMD EPYC, Intel Xeon).", "r²SCAN+rVV10 force constants in VASP, 4 runs (99 atoms): 844 to 1,871 s each on 16 vCPUs (AMD EPYC, Intel Xeon).", "r²SCAN+rVV10 elastic constants in VASP, 6 runs (99 to 102 atoms): 2,558 to 3,738 s each on 16 vCPUs (AMD EPYC, Intel Xeon).", "HSE06 levels in VASP, 4 runs (99 atoms): 259 to 341 s each on 16 vCPUs (Intel Xeon).", "r²SCAN optical spectrum in VASP, 4 runs (99 atoms): 1,098 to 1,887 s each on 16 vCPUs (AMD EPYC, Intel Xeon)."]}